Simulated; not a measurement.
{"formula": "LaZrIr2Al", "space_group": "I-4m2", "property": "optical response and colour of a metal", "method": {"name": "r²SCAN", "program": "dft", "known_error": "In our tests on 21 metals, its reflectance near 633 nm missed the measured one by 4 percentage points in the median, but by 19 to 28 in copper, TiN and AuAl₂, and in an earlier test by 38 in VN."}, "notes": ["The spectrum is that of independent particles, without local fields or spin–orbit coupling. The free electrons' damping isn't calculated, but taken as 0.1 eV. The transitions between bands are smeared by 0.1 eV, and their lifetimes, which would smooth peaks and dips, are left out.", "A reflectance is a flat surface's at normal incidence, and the colour is that of its mirror reflection in daylight. They and ε are means over polarisations. The film is free-standing and has that mean ε, and the sunlight is AM1.5G. The sphere is far smaller than the wavelength, and a value for a range is a mean over photon energy. The dip is the lowest clear local minimum from 390 to 750 nm, and its place is only rough.", "r²SCAN misplaces the f levels of La, so the transitions from or to them are unreliable.", "The lowest plasmon is taken as the first energy at which ε₁ rises through zero with an ε₂ under 2, or under 5 if that zero is sharp. The strongest peak of energy loss can lie far higher. Over 8 eV ε₁ often grazes zero, so the plasmon can be many eV wide, and another zero could have counted. Its energy hasn't been tested against measurement."], "structure": {"cell": {"a": 4.213, "c": 11.717}, "sites": [["La", "2a", 0, 0, 0], ["Zr", "2c", 0, 0.5, 0.25], ["Ir", "4e", 0, 0, 0.3867], ["Al", "2d", 0, 0.5, 0.75]], "relaxed_in": "r²SCAN", "starting_structure": "a calculated one from the Alexandria database"}, "values": {"unscreened_plasma_energy_of_free_electrons_eV": 3.57, "least_unscreened_plasma_energy_over_polarisations_eV": 2.88, "polarisation_of_plasmon_and_onset": "across c", "lowest_plasmon_eV": 14.12, "interband_onset_eV": null, "reflectance_percent": {"450 nm": 48, "550 nm": 49, "633 nm": 45, "650 nm": 45}, "permittivity_at_633_nm": {"ε1": 6.9, "ε2": 14}, "dip_in_reflectance": {"wavelength_nm": 630, "reflectance_percent": 45}, "interband_ε2": {"0.5 eV": 51, "0.75 eV": 53, "1 eV": 34, "1.25 eV": 21, "1.5 eV": 17, "2 eV": 15, "3 eV": 15, "5 eV": 9.0}, "colour_CIELAB": {"L*": 75, "a*": -1, "b*": 0, "C*": 1}, "sunlight_absorbed_by_an_opaque_piece_percent": 45, "daylight_through_a_10_nm_film_percent": 23, "width_of_hyperbolic_range_eV": 0.0, "absorption_of_a_small_sphere_in_water_um2_per_um3": {"400 to 700 nm": 13, "700 to 1350 nm": 6.4}, "mean_interband_ε2_from_800_to_2500_nm": 34}, "ground_state": {"method": "r²SCAN", "program": "dft", "energy_above_hull_meV_per_atom": 19, "magnetic_order": "none"}, "notes_on_the_results": {"notes": ["The free electrons' plasma energy is 3.57 eV (3.9 across c and 2.9 along c). The plasmon is given for light polarised across c, where the crystal conducts best. That polarisation's ε₁ first rises through zero at 1.85 eV, but with an ε₂ of 13 that is too damped to count as a plasmon. The lowest zero that is sharp, or has little loss, is the plasmon at 14.12 eV.", "Up to 8 eV, the mean ε₂ of the transitions between bands has a local peak of 21 at 2.3 eV. For light polarised across c, the ε₂ of the transitions between bands is already over 1 at 0.3 eV, the lowest energy that is looked at, so no onset is given. A clear window, in which it stays under 1 just above the plasmon, is looked for only where the plasmon lies under 5 eV.", "At 633 nm, depending on the polarisation, it reflects 43% across c and 47% along c, a contrast of 4 points.", "The absorption of a small sphere of it in water has no strong, clear peak between 0.5 and 5 eV, but rises to 58 μm² per μm³ by 5 eV. The sphere's plasmon needs ε₁ near −3.5 and a small ε₂.", "From 2.40 eV to 3.51 eV, ε₁ is negative for one polarisation and positive for another, and that is the widest of several such stretches. But to count as hyperbolic it has to be larger in size than ε₂ in both, and no such range is 0.05 eV wide. Within that stretch it comes nearest at 2.68 eV, where ε is 6.5 + 13i across c and −7.5 + 22i along c."]}, "run_times": {"this_property": ["r²SCAN single point with independent-particle optics (5 atoms, 576 k-points, 90 bands, k·p interpolation between the k-points): 51 s on 4 vCPUs (AMD EPYC)."]}}